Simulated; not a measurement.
{"material": "amorphous Hf₀.₇Al₀.₃O₁.₈₅ on monolayer WSe₂", "family": "amorphous insulators on monolayer channels", "design": {"channel": "WSe2", "host": "Hf", "guest": "Al", "share": 0.3, "nitrogen": 0}, "what": "one periodic stack of amorphous Hf₀.₇Al₀.₃O₁.₈₅ and monolayer WSe₂, with two interfaces", "formula": "Al14Hf32W12H8O89Se24", "method": "A stack is periodic, with one perfect trigonal prismatic sheet of 12 formula units between the two faces of a film of the insulator. The film was melted and quenched alone by the learned potential PET-MAD, with every mass set to 25 u, and four hydrogens on each face, which extra anions balance (two H₂O in an oxide). Restraints kept it within 21 Å, the anions apart, and each hydrogen on an anion near its face. That potential, with D3's dispersion, laid the sheet on the film and set the stack's height. Then r²SCAN+rVV10 relaxed its atoms for up to about eight steps at Γ, and r²SCAN at one other k-point lined up the sheet and the film's middle by the potentials at their atoms. The insulator's edges are medians over 6 cells of the glass alone, which PET-MAD quenched and r²SCAN relaxed. They are from PBE0 with 1/ε∞ of exact exchange, in one snapshot of PET-MAD's zero-point and 300 K vibrations. The sheet is cut from the 2H crystal, as r²SCAN+rVV10 relaxes that. Its edges are the free sheet's in HSE06, each moved as spin–orbit coupling moves r²SCAN's. The code is our DFT code, but for the crystal, the spin–orbit shifts and the glass's ε∞, which are VASP's.", "check_against_measurements": {"summary": "This method failed its check, against 20 barriers for holes by photoemission on MoS₂ and WS₂ of one or more layers. A change of insulator was 1.31 eV off (root mean square), where 0.5 was allowed and predicting no change gives 1.28. The values were 1.0 eV off, and the worst, one each of TiO₂ and ZnO, 2.5 eV. Three changes of channel on silica were 0.95 eV off, against 0.57. Six conduction edges by internal photoemission were from 0.4 eV too low to 1.4 eV too high. These figures are from before hydrogen was tethered to the anions in the melt. The channel's gap, which the barrier for electrons subtracts, is unchecked, as are the density, the permittivity and the bonds.", "properties": {}}, "caveats": ["The barriers rest on the dipoles of the film's faces, which the potential and the assumed amount of hydrogen set, and the standard errors leave that out. The potential feels no long-range field, and nothing keeps a film unpolarised. So a stack's barriers are for the film's middle, between faces whose own can differ by 2 eV. An insulator that is grown on a sheet may meet it quite differently, and its screening of the sheet's gap isn't included.", "A stack has a gap if r²SCAN gives it over 0.3 eV at its one k-point. The others are averaged in, and the mean is unsound if they are the majority.", "By our own rule, a cell is partly crystallised if its cations' strongest Bragg peak is over half a perfect crystal's. Glassy ones have 0.15 to 0.4 of it, and some lie between.", "The hybrid's gaps of these glasses can miss those of real films by about 2 eV either way. Silica's is 9.9 eV against a measured 8.9 (Afanas'ev and Stesmans, 2000).", "The quick quench leaves defects in some films, such as molecules of water, or silicon with under four anions."], "this_stack": {"electron_barrier_ev": 1.305, "hole_barrier_ev": 3.309, "r2scan_gap_at_one_k_point_ev": 2.279}, "mean_of_all_stacks": {"electron_barrier_ev": 1.638, "hole_barrier_ev": 2.976, "percent_with_a_gap": 100.0}, "partly_crystallised": false, "strongest_bragg_peak_of_the_cations": 0.165, "closest_pair_across_without_hydrogen": {"atoms": "Se–O", "angstrom": 3.01}, "hydrogens_on_no_anion": 0, "oxygens_with_two_or_more_hydrogens": 0, "quench_ps": 14.4, "structure_from_learned_potential": {"lattice_angstrom": [[11.424, 0.0, 0.0], [-5.712, 9.894, 0.0], [0.0, 0.0, 23.94]], "sites_fractional": [["W", 0.1866, 0.6878, 0.0787], ["Se", 0.8538, 0.3562, 0.01], ["Se", 0.8534, 0.3551, 0.1478], ["W", 0.3529, 0.0212, 0.0792], ["Se", 0.0204, 0.6895, 0.0093], ["Se", 0.0205, 0.688, 0.1484], ["W", 0.1867, 0.188, 0.0791], ["Se", 0.8538, 0.8544, 0.0097], ["Se", 0.8526, 0.8541, 0.149], ["W", 0.3522, 0.5208, 0.078], ["Se", 0.0187, 0.1862, 0.0099], ["Se", 0.0197, 0.1881, 0.1483], ["W", 0.5196, 0.855, 0.0788], ["Se", 0.186, 0.5212, 0.0085], ["Se", 0.1868, 0.5212, 0.148], ["W", 0.5195, 0.3546, 0.0782], ["Se", 0.1863, 0.0211, 0.0102], ["Se", 0.1867, 0.0222, 0.1489], ["W", 0.6873, 0.6886, 0.0788], ["Se", 0.3524, 0.3538, 0.0089], ["Se", 0.3537, 0.3557, 0.1475], ["W", 0.8525, 0.02, 0.0792], ["Se", 0.5205, 0.6885, 0.0092], ["Se", 0.5185, 0.6873, 0.1473], ["W", 0.6859, 0.1879, 0.0785], ["Se", 0.3535, 0.8549, 0.0096], ["Se", 0.353, 0.8543, 0.1485], ["W", 0.8545, 0.523, 0.0785], ["Se", 0.5192, 0.1873, 0.0092], ["Se", 0.52, 0.1886, 0.148], ["W", 0.0199, 0.8547, 0.0797], ["Se", 0.6869, 0.5227, 0.0095], ["Se", 0.6875, 0.5207, 0.1472], ["W", 0.0207, 0.3553, 0.0786], ["Se", 0.6866, 0.0207, 0.0094], ["Se", 0.6861, 0.0219, 0.148], ["Al", 0.3729, 0.0552, 0.7096], ["Hf", 0.2627, 0.8192, 0.6002], ["Hf", 0.44, 0.5204, 0.5793], ["O", 0.4484, 0.2534, 0.3337], ["Al", 0.3251, 0.5633, 0.3851], ["Hf", 0.2222, 0.6517, 0.4777], ["Hf", 0.6725, 0.2308, 0.7219], ["O", 0.5677, 0.539, 0.2605], ["O", 0.2912, 0.3219, 0.5811], ["O", 0.7416, 0.4232, 0.6874], ["O", 0.7439, 0.6805, 0.6596], ["O", 0.6748, 0.7879, 0.3996], ["Hf", 0.2728, 0.1225, 0.5933], ["Hf", 0.067, 0.0636, 0.7201], ["Hf", 0.9789, 0.1737, 0.8652], ["O", 0.5812, 0.3637, 0.4454], ["O", 0.7036, 0.2997, 0.8], ["O", 0.4927, 0.2281, 0.6966], ["O", 0.7721, 0.2244, 0.5224], ["Hf", 0.6298, 0.3676, 0.615], ["O", 0.4777, 0.2167, 0.5704], ["Al", 0.7037, 0.5065, 0.4062], ["O", 0.6766, 0.205, 0.6248], ["O", 0.0042, 0.6686, 0.3798], ["O", 0.29, 0.5655, 0.8468], ["O", 0.033, 0.2215, 0.4448], ["O", 0.9456, 0.8824, 0.7635], ["O", 0.6178, 0.7339, 0.8556], ["O", 0.4397, 0.4255, 0.8623], ["O", 0.8501, 0.2167, 0.9038], ["O", 0.5748, 0.7409, 0.5516], ["Al", 0.4588, 0.3712, 0.4882], ["Al", 0.7722, 0.6039, 0.5295], ["O", 0.8577, 0.2642, 0.707], ["O", 0.4146, 0.7321, 0.7568], ["Hf", 0.0504, 0.5643, 0.6721], ["O", 0.3006, 0.9843, 0.6472], ["O", 0.5075, 0.0265, 0.7313], ["O", 0.6465, 0.6927, 0.7535], ["O", 0.3002, 0.7006, 0.5517], ["Hf", 0.1606, 0.6285, 0.8287], ["O", 0.0576, 0.7082, 0.6127], ["O", 0.7904, 0.4742, 0.5623], ["O", 0.7673, 0.4313, 0.3577], ["O", 0.5878, 0.4937, 0.5418], ["Hf", 0.1616, 0.2866, 0.5103], ["Hf", 0.8523, 0.3688, 0.8662], ["O", 0.7657, 0.9973, 0.5931], ["O", 0.6216, 0.8722, 0.6784], ["O", 0.4546, 0.089, 0.4751], ["O", 0.1219, 0.9848, 0.8795], ["Hf", 0.6002, 0.8132, 0.4718], ["Hf", 0.2332, 0.0065, 0.4688], ["O", 0.6268, 0.9941, 0.48], ["O", 0.4563, 0.6447, 0.6453], ["O", 0.2047, 0.8126, 0.4566], ["O", 0.2595, 0.2494, 0.2758], ["O", 0.8095, 0.6258, 0.4571], ["O", 0.8352, 0.0536, 0.3826], ["Al", 0.3264, 0.6091, 0.6995], ["O", 0.8216, 0.9176, 0.4846], ["O", 0.8553, 0.7778, 0.3368], ["O", 0.9907, 0.163, 0.6758], ["Hf", 0.8893, 0.9216, 0.4012], ["O", 0.1694, 0.2948, 0.8904], ["O", 0.5051, 0.4388, 0.6458], ["O", 0.0779, 0.0893, 0.361], ["O", 0.1163, 0.0712, 0.5348], ["O", 0.4309, 0.6085, 0.3272], ["O", 0.9676, 0.5926, 0.2846], ["O", 0.1215, 0.8987, 0.2915], ["O", 0.5519, 0.4186, 0.7698], ["O", 0.0175, 0.6083, 0.4957], ["O", 0.6817, 0.9626, 0.7872], ["O", 0.1975, 0.2638, 0.7525], ["Hf", 0.5089, 0.1849, 0.4001], ["Hf", 0.9795, 0.4711, 0.3644], ["O", 0.7005, 0.387, 0.9006], ["O", 0.9634, 0.4084, 0.6101], ["O", 0.3892, 0.5084, 0.7358], ["O", 0.3743, 0.467, 0.4961], ["Al", 0.5932, 0.8668, 0.604], ["O", 0.2691, 0.3837, 0.3767], ["Hf", 0.7285, 0.5668, 0.7344], ["Hf", 0.9335, 0.4216, 0.5253], ["Hf", 0.6408, 0.7064, 0.3211], ["O", 0.0159, 0.5449, 0.8824], ["Hf", 0.4623, 0.5975, 0.8144], ["O", 0.9919, 0.192, 0.5612], ["O", 0.4075, 0.6903, 0.4399], ["Al", 0.6165, 0.7144, 0.6837], ["O", 0.0324, 0.8915, 0.4437], ["Al", 0.0879, 0.2513, 0.3739], ["O", 0.8674, 0.7605, 0.5633], ["O", 0.4898, 0.9352, 0.5883], ["Hf", 0.7777, 0.874, 0.8134], ["O", 0.6584, 0.1561, 0.3878], ["Hf", 0.2255, 0.0837, 0.3195], ["O", 0.1642, 0.46, 0.6839], ["O", 0.1227, 0.4483, 0.5104], ["O", 0.4286, 0.1445, 0.8566], ["Hf", 0.258, 0.9749, 0.8382], ["Hf", 0.5583, 0.333, 0.8465], ["Hf", 0.7985, 0.1596, 0.4363], ["Hf", 0.5704, 0.1008, 0.5412], ["O", 0.2433, 0.1678, 0.6698], ["O", 0.0087, 0.327, 0.3376], ["Hf", 0.8722, 0.2006, 0.6236], ["O", 0.2533, 0.041, 0.7596], ["Al", 0.9819, 0.7504, 0.7715], ["O", 0.8868, 0.9735, 0.8792], ["O", 0.6755, 0.8484, 0.2691], ["Hf", 0.9196, 0.97, 0.5601], ["Hf", 0.0453, 0.3132, 0.742], ["Hf", 0.3815, 0.3348, 0.7153], ["O", 0.1718, 0.5626, 0.3952], ["O", 0.2579, 0.9599, 0.5477], ["O", 0.5928, 0.5277, 0.3646], ["O", 0.9906, 0.3354, 0.8187], ["O", 0.1332, 0.7871, 0.8005], ["O", 0.3081, 0.8285, 0.866], ["O", 0.9474, 0.6783, 0.7027], ["O", 0.3077, 0.2194, 0.4751], ["O", 0.3059, 0.041, 0.3875], ["Al", 0.0131, 0.7256, 0.4477], ["Hf", 0.41, 0.4034, 0.3149], ["Al", 0.93, 0.7582, 0.6358], ["O", 0.8954, 0.3722, 0.4365], ["O", 0.251, 0.7065, 0.6699], ["O", 0.0622, 0.5404, 0.7559], ["Al", 0.5472, 0.8967, 0.7418], ["O", 0.9989, 0.9387, 0.6407], ["O", 0.8339, 0.621, 0.8021], ["O", 0.9641, 0.1114, 0.7827], ["Al", 0.9925, 0.7473, 0.3183], ["H", 0.5496, 0.5615, 0.2238], ["H", 0.7455, 0.4447, 0.3202], ["H", 0.9799, 0.5878, 0.2449], ["H", 0.6958, 0.9268, 0.2475], ["H", 0.027, 0.9633, 0.8831], ["H", 0.3817, 0.8405, 0.8894], ["H", 0.3482, 0.3691, 0.8781], ["H", 0.1956, 0.3883, 0.8815]]}, "structure_after_r2scan": {"lattice_angstrom": [[11.424, 0.0, 0.0], [-5.712, 9.894, 0.0], [0.0, 0.0, 23.94]], "sites_fractional": [["W", 0.2157, 0.7063, 0.0795], ["Se", 0.8819, 0.3753, 0.0106], ["Se", 0.8832, 0.3745, 0.1492], ["W", 0.3824, 0.0406, 0.0805], ["Se", 0.0499, 0.709, 0.0096], ["Se", 0.0503, 0.7076, 0.1494], ["W", 0.2151, 0.2063, 0.0797], ["Se", 0.8827, 0.8734, 0.0103], ["Se", 0.8822, 0.8731, 0.1503], ["W", 0.3819, 0.5401, 0.0787], ["Se", 0.0466, 0.204, 0.0103], ["Se", 0.0488, 0.207, 0.1496], ["W", 0.5491, 0.8733, 0.0802], ["Se", 0.2151, 0.54, 0.009], ["Se", 0.2157, 0.5394, 0.1491], ["W", 0.5499, 0.374, 0.0792], ["Se", 0.2164, 0.0402, 0.0104], ["Se", 0.216, 0.0414, 0.1502], ["W", 0.716, 0.7072, 0.0799], ["Se", 0.3821, 0.3726, 0.0094], ["Se", 0.3822, 0.3737, 0.1484], ["W", 0.8812, 0.0391, 0.0803], ["Se", 0.5498, 0.7078, 0.0095], ["Se", 0.5475, 0.7053, 0.149], ["W", 0.7153, 0.2068, 0.0798], ["Se", 0.3832, 0.8742, 0.0105], ["Se", 0.3817, 0.8728, 0.1498], ["W", 0.8834, 0.5421, 0.0794], ["Se", 0.5484, 0.2057, 0.0101], ["Se", 0.5494, 0.208, 0.1498], ["W", 0.0496, 0.8745, 0.0803], ["Se", 0.7164, 0.5422, 0.0096], ["Se", 0.7174, 0.5403, 0.1489], ["W", 0.049, 0.3734, 0.0793], ["Se", 0.7147, 0.0391, 0.0102], ["Se", 0.7153, 0.0405, 0.1499], ["Al", 0.3667, 0.0515, 0.7089], ["Hf", 0.254, 0.8137, 0.5995], ["Hf", 0.4306, 0.5142, 0.5786], ["O", 0.4376, 0.2469, 0.3345], ["Al", 0.3175, 0.5583, 0.3839], ["Hf", 0.2137, 0.6454, 0.4765], ["Hf", 0.6665, 0.2259, 0.723], ["O", 0.5681, 0.5324, 0.2625], ["O", 0.2828, 0.3155, 0.5801], ["O", 0.7349, 0.4176, 0.6878], ["O", 0.7354, 0.6727, 0.6587], ["O", 0.6669, 0.7802, 0.3998], ["Hf", 0.2644, 0.1168, 0.5928], ["Hf", 0.0609, 0.0609, 0.7191], ["Hf", 0.9749, 0.1728, 0.8659], ["O", 0.5734, 0.3561, 0.4458], ["O", 0.6982, 0.2957, 0.8007], ["O", 0.488, 0.2236, 0.6949], ["O", 0.7657, 0.2186, 0.5217], ["Hf", 0.6211, 0.36, 0.616], ["O", 0.4695, 0.2098, 0.5708], ["Al", 0.6933, 0.4992, 0.4061], ["O", 0.6702, 0.1997, 0.6237], ["O", 0.9964, 0.6621, 0.3799], ["O", 0.2834, 0.5648, 0.8454], ["O", 0.024, 0.2156, 0.4442], ["O", 0.9401, 0.879, 0.7625], ["O", 0.612, 0.735, 0.8541], ["O", 0.4355, 0.4248, 0.8605], ["O", 0.8488, 0.2162, 0.906], ["O", 0.568, 0.7366, 0.5511], ["Al", 0.4499, 0.3674, 0.4865], ["Al", 0.7625, 0.597, 0.5292], ["O", 0.851, 0.2616, 0.7062], ["O", 0.4086, 0.7287, 0.7555], ["Hf", 0.0424, 0.5596, 0.6718], ["O", 0.2907, 0.9774, 0.6473], ["O", 0.5006, 0.0217, 0.7304], ["O", 0.6404, 0.6878, 0.7528], ["O", 0.2927, 0.6966, 0.5502], ["Hf", 0.1549, 0.6296, 0.8285], ["O", 0.0487, 0.7019, 0.6119], ["O", 0.7803, 0.4673, 0.5623], ["O", 0.7579, 0.4265, 0.3572], ["O", 0.5782, 0.4892, 0.5402], ["Hf", 0.1527, 0.2812, 0.5094], ["Hf", 0.8465, 0.3656, 0.8679], ["O", 0.758, 0.9934, 0.5923], ["O", 0.613, 0.8634, 0.6769], ["O", 0.4466, 0.0825, 0.4754], ["O", 0.1144, 0.9835, 0.8794], ["Hf", 0.5921, 0.8078, 0.4711], ["Hf", 0.2234, 0.9996, 0.4682], ["O", 0.6187, 0.988, 0.4797], ["O", 0.4456, 0.6363, 0.6444], ["O", 0.1956, 0.8062, 0.4564], ["O", 0.2504, 0.2435, 0.2759], ["O", 0.8003, 0.6185, 0.4568], ["O", 0.8256, 0.0461, 0.3824], ["Al", 0.3183, 0.6032, 0.6992], ["O", 0.8139, 0.9132, 0.4843], ["O", 0.846, 0.7685, 0.3366], ["O", 0.982, 0.1576, 0.6755], ["Hf", 0.8805, 0.9148, 0.4006], ["O", 0.1678, 0.2955, 0.8883], ["O", 0.4956, 0.432, 0.6452], ["O", 0.0709, 0.0833, 0.3618], ["O", 0.1078, 0.066, 0.5337], ["O", 0.4222, 0.6022, 0.3258], ["O", 0.9605, 0.5838, 0.2848], ["O", 0.1125, 0.8919, 0.2924], ["O", 0.5475, 0.4118, 0.7691], ["O", 0.0092, 0.6032, 0.4955], ["O", 0.679, 0.9627, 0.7842], ["O", 0.1906, 0.2609, 0.7512], ["Hf", 0.4988, 0.1776, 0.4005], ["Hf", 0.971, 0.465, 0.3629], ["O", 0.6949, 0.3848, 0.901], ["O", 0.9578, 0.4044, 0.6093], ["O", 0.3854, 0.5048, 0.7352], ["O", 0.364, 0.4615, 0.4953], ["Al", 0.5863, 0.8625, 0.6029], ["O", 0.2602, 0.3782, 0.3761], ["Hf", 0.7229, 0.5627, 0.7346], ["Hf", 0.9248, 0.4171, 0.5246], ["Hf", 0.6319, 0.6993, 0.321], ["O", 0.0099, 0.5436, 0.8812], ["Hf", 0.4564, 0.5969, 0.814], ["O", 0.9848, 0.1864, 0.5612], ["O", 0.3998, 0.6848, 0.4389], ["Al", 0.6061, 0.7047, 0.683], ["O", 0.0224, 0.8842, 0.4436], ["Al", 0.08, 0.2449, 0.3733], ["O", 0.859, 0.7544, 0.5626], ["O", 0.4817, 0.9301, 0.588], ["Hf", 0.7733, 0.8737, 0.8122], ["O", 0.6499, 0.1514, 0.3878], ["Hf", 0.2172, 0.0773, 0.3191], ["O", 0.1564, 0.4549, 0.6848], ["O", 0.1135, 0.4425, 0.5102], ["O", 0.4232, 0.142, 0.8571], ["Hf", 0.2513, 0.9742, 0.8387], ["Hf", 0.553, 0.3296, 0.8472], ["Hf", 0.791, 0.155, 0.4353], ["Hf", 0.564, 0.0957, 0.541], ["O", 0.2374, 0.1639, 0.6692], ["O", 0.9967, 0.3177, 0.3379], ["Hf", 0.8652, 0.1969, 0.6228], ["O", 0.2518, 0.0445, 0.7599], ["Al", 0.9775, 0.748, 0.7705], ["O", 0.8793, 0.9721, 0.8784], ["O", 0.6684, 0.8494, 0.2738], ["Hf", 0.9116, 0.9654, 0.5596], ["Hf", 0.0363, 0.3077, 0.7421], ["Hf", 0.3758, 0.3296, 0.7159], ["O", 0.1633, 0.5558, 0.3942], ["O", 0.2486, 0.9537, 0.5474], ["O", 0.5784, 0.5203, 0.3674], ["O", 0.9789, 0.3285, 0.8183], ["O", 0.1319, 0.7893, 0.7975], ["O", 0.297, 0.8266, 0.8682], ["O", 0.9406, 0.6744, 0.7019], ["O", 0.3003, 0.2139, 0.4743], ["O", 0.2964, 0.0337, 0.3876], ["Al", 0.0035, 0.7191, 0.4475], ["Hf", 0.4017, 0.3975, 0.3141], ["Al", 0.9214, 0.7523, 0.6348], ["O", 0.8874, 0.3679, 0.4359], ["O", 0.2432, 0.7003, 0.6686], ["O", 0.0561, 0.5386, 0.756], ["Al", 0.5418, 0.8927, 0.7402], ["O", 0.992, 0.9334, 0.6395], ["O", 0.8302, 0.6188, 0.8017], ["O", 0.9603, 0.1084, 0.7827], ["Al", 0.9835, 0.739, 0.3179], ["H", 0.557, 0.5498, 0.2239], ["H", 0.7338, 0.4363, 0.3195], ["H", 0.9742, 0.5751, 0.2457], ["H", 0.6983, 0.9359, 0.2571], ["H", 0.0193, 0.9606, 0.8838], ["H", 0.3632, 0.8382, 0.8959], ["H", 0.3443, 0.3688, 0.8768], ["H", 0.1929, 0.3898, 0.8817]]}, "definitions": "The barrier for holes is the channel's valence edge less the insulator's, and that for electrons is the insulator's conduction edge less the channel's. By our own rule, the glass's valence edge passes over one filled level for every 20 anions, which in oxides usually puts it 0.2 to 0.7 eV under the highest, and with nitrogen can put it further. Its conduction edge passes over up to as many empty levels that are spread over fewer than ten atoms.", "run_times": ["r²SCAN and HSE06 on the channel in our DFT code, 2 runs (3 to 12 atoms): 24 to 45 s each on 16 vCPUs (AMD EPYC, Intel Xeon).", "melt, quench and vibrations of the glass with PET-MAD, 6 runs (114 atoms): 2,317 to 2,909 s each on 4 vCPUs (AMD EPYC).", "r²SCAN relaxation of the glass in our DFT code, 6 runs (114 atoms): 196 to 564 s each on 16 vCPUs (AMD EPYC, Intel Xeon).", "levels of the glass in our DFT code, once with HSE06 and twice with dielectric-dependent PBE0, 6 runs (114 atoms): 466 to 752 s each on 16 vCPUs (AMD EPYC).", "melt and quench of the film with PET-MAD, 16 runs (143 atoms): 2,256 to 2,747 s each on 4 vCPUs (AMD EPYC).", "relaxation of the sheet on the film with PET-MAD and D3, 16 runs (179 atoms): 626 to 831 s each on 4 vCPUs (AMD EPYC).", "r²SCAN+rVV10 relaxation of the stack in our DFT code, 16 runs (179 atoms): 113 to 204 s each on 16 vCPUs (AMD EPYC, Intel Xeon)."]}